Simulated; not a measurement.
{"formula": "WMnCo2", "space_group": "P4/mmm", "property": "orbital make-up of the electronic states", "method": {"name": "r²SCAN, with Löwdin's projections of the states", "program": "our DFT code", "known_error": "In our tests on 61 crystals, our DFT code and VASP agreed within 0.05 eV on a centre and 1 point on a share nine times in ten, but another choice of orbitals often changes a share by 10 to 60% of itself, and typically moves a centre by 0.1 eV, or by 0.3 for an early metal's d and 0.7 for a metal's p."}, "notes": ["Our DFT code projects the states on free atoms' orbitals, made orthogonal by Löwdin's method, and our own script averages over energy, so counts and shares are approximate.", "A shell's centre is the mean energy of the middle 80% of its filled states, over all its element's atoms, and its marks are the means around their 10% and 90% points. Its count includes its share of the bonds, so a formally empty shell has one too.", "Energies are from the Fermi level, and states are counted down to −12 eV, or −17 for W 5d. A shell may have gaps between its marks, so its centre is a mean and needn't be a level. Weight in a distant band can pull a mark far out, and the centre too.", "Densities of states are of both spins, and are converged to about 5%, except beside narrow peaks and in dips. Those at the Fermi level are averaged over about 0.1 eV, so beside a steep edge they take in its tail.", "The rest of the states lies in shells that aren't named, such as most elements' outer s, or in no orbital, as between the atoms. Most metals' empty p shells aren't projected on, so their neighbours' counts and shares take in part of that weight.", "These states are calculated without spin–orbit coupling, which would split W 5d.", "The remaining notes are on the crystal's structure and ground state.", "r²SCAN puts the magnetic metals Cr, Fe and Co too low in energy beside many of their compounds, so one that has been made can seem unstable, most of all where that element is among its competing phases.", "r²SCAN can give a metal moments that are too large, or that the real one lacks, and can choose the wrong order."], "caution": "The crystal's structure or ground state is in some doubt; see the notes after the results.", "values": {"filled_shells": {"W 5d": {"electrons_per_atom": 5.1, "centre_eV": -3.18, "lower_mark_eV": -5.4, "upper_mark_eV": -0.6}, "Mn 3d": {"electrons_per_atom": 5.6, "centre_eV": -2.76, "lower_mark_eV": -4.7, "upper_mark_eV": -1.2}, "Co 3d": {"electrons_per_atom": 7.7, "centre_eV": -2.77, "lower_mark_eV": -4.7, "upper_mark_eV": -1.3}}, "states_at_the_fermi_level_per_eV_per_atom": 0.65, "mean_states_per_eV_per_atom_in_ranges_from_the_fermi_level": {"−1.5 to 0 eV": 0.87, "−0.3 to 0 eV": 0.59, "0 to 0.3 eV": 0.51, "0 to 1.5 eV": 0.88}, "shares_at_the_fermi_level_percent": {"W 5d": 50, "Co 3d": 24, "Mn 3d": 13, "the rest": 12}, "states_at_the_fermi_level_per_eV_per_atom_of_its_element": {"W 5d": 1.3, "Mn 3d": 0.35, "Co 3d": 0.31}}, "structure": {"cell": {"a": 4.22, "c": 2.878}, "sites": [["W", "1a", 0, 0, 0], ["Mn", "1c", 0.5, 0.5, 0], ["Co", "2e", 0, 0.5, 0.5]], "relaxed_in": "r²SCAN", "starting_structure": "a calculated one from the Alexandria database"}, "ground_state": {"method": "r²SCAN", "program": "our DFT code", "energy_above_hull_meV_per_atom": 117, "magnetic_order": "ferromagnetic"}, "notes_on_the_results": {"notes": ["Within 1.5 eV of the Fermi level the density of states, per eV and atom and averaged over about 0.1 eV, is highest (2.06) at −1.40 eV. Within 1.5 eV of the Fermi level it is lowest (0.44) at −0.40 eV.", "The remaining notes are on the crystal's structure and ground state.", "The crystal's relaxation moved far from the starting structure."]}, "run_times": {"this_property": ["Our DFT code, r²SCAN single point with density of states (4 atoms, 972 k-points, 5,888-point k-mesh for the density of states, spin-polarised): 54 s on 4 vCPUs (Intel Xeon)."]}}